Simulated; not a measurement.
{"what": "Modifying a surface, as before an etch: added HF, on Si(110), with one H on each top Si atom", "coverage": "6 HF molecules in the cell, which is 4.8 per nm², or 1 for each (1×1) cell of the unreconstructed face", "series": "The coverage changes, through 1, 2, 3, 4 and 6 in the cell.", "method": "Plane-wave PAW DFT in our DFT code, with a smooth cutoff centred on 570 eV, a Γ-centred 3×3 mesh, a dipole correction, and Gaussian smearing of 0.02 eV, extrapolated to zero. Slabs and gases were relaxed in r²SCAN+rVV10. RPBE, rev-vdW-DF2 and HSE06 are single points on the r²SCAN+rVV10 structures and lattice, and of those only rev-vdW-DF2 has dispersion. The cell keeps the untreated lattice, so a modified layer can be strained. Energies have no zero-point, thermal or spin–orbit terms, and none is a barrier. Each slab's energy had a search for lower electronic states, spin-polarised ones included (a lighter one in HSE06). Each gas is the lowest of a few shapes, in each functional's own lowest spin, which needn't be the measured ground state.", "starting_surface": "H₂₄Si₆₀, over 125.4 Å². The slab was cut from the bulk crystal, with 5 atomic layers and an H-capped back. The lowest layer and its H are held.", "search": "Basin hopping with short anneals, on the learned potentials PET-MAD-XS and PET-MAD-S (1.6), which have no spin, tried 13,684 structures, with the added atoms on the surface, in its bonds and beneath it. From the lowest, 200 more were tried on another learned potential. The lowest structures on like materials and with other added elements were also tried here, first on a learned potential. The surface's own atoms could move, but none was added or lost. A structure didn't count if a molecule had come off (but for a hydride that hydrogen bonds hold), if two like added atoms had bonded, if one lay among the held atoms, or if it stood over 6 Å above the starting top. DFT calculated 20 of them and relaxed 12, with PET-MAD-S choosing the optimiser's steps. The lowest in this cell needn't be the real surface's form, nor one that it can reach.", "known_errors": "This kind's check against measurements passed for structures, and missed for energies and levels. In r²SCAN+rVV10, 25 bond lengths of adatoms on metals, Si and Ge were off by a mean 1.3% (0.03 Å), and the commonest site was right in all 30 layers, though for I on Ni(100) the lowest structure was a rebuilt one, and not the measured overlayer. It overbound H, O, Cl and I on metals by a mean 12% of the bond to the free atom (0.41 eV in 14 cases, against a mark of 8%), and by 28% in the four with a halogen. On those 14, rev-vdW-DF2 erred by 12% and RPBE by 5%. They take the lowest calculated coverage, which can be below the measured one. In r²SCAN+rVV10, eight changes of a work function, ionisation energy or electron affinity were off by a mean 38% (0.51 eV, against a mark of 25%), and 11 of 12 measured signs were right. The largest error was 87% (2.6 eV), for O on diamond, where the search found a rebuilt layer that the real surface needn't have. No binding energy was checked on a semiconductor. Against nine measured enthalpies of reactions among main-group gases, the bare electronic energies were off by a mean 2% (0.16 eV) in r²SCAN+rVV10, 8% in RPBE, 5% in rev-vdW-DF2 and 2% in HSE06. Against four of tungsten's fluorides, which also lack spin–orbit coupling, r²SCAN+rVV10 overbound by a mean 7% (0.9 eV). Removal energies haven't been checked against measurements, and aren't etch rates. They can jump by several eV between coverages, with how well the hole heals. Of about 1,600 whose remaining atoms another calculation also reached, a fifth were over 10% lower with the rest in its lowest known form. RPBE's removal energies can be far below the others'. In one test each on Si, TiN and HfO₂, relaxing the slabs in RPBE at its own volume raised them by 1, 5 and 19% (up to 0.65 eV), which closed under a fifth of that difference. A second search, twice as hard and from another seed, ended over 0.05 eV a cell above or below the first in 3 of 78 plain overlayers, and in 33 of 76 rebuilt layers. Those 33 differed by a median 3% of the mean reaction energy (0.04 eV), and four by over 10%. On the same structures and one k-point, VASP differed from our DFT code by a mean 0.7% in both 173 reaction energies (0.01 eV) and 100 removal energies (0.03 eV). Lower structures can still have been missed. A rebuilt layer's shift of levels depends on the structure that its search ended in, which all the methods share. In 76 such layers a second search moved it by a mean 22% (0.24 eV) in r²SCAN+rVV10, and by up to 2 eV, with a change of sign. It moved 78 plain overlayers' shifts by a mean 4%, and seven of those by 0.05 to 0.5 eV.", "lowest_structure_in_r²SCAN+rVV10": "Back bonds broken in the cell: 6. Added atoms that lie beneath a neighbour: 0. Atoms other than H, N, O, S and halogens that lie over 1.2 Å from the starting places that they best match: 4 Si (up to 4.0 Å; 4 lifted by over 1.5 Å, and at most 2.2). Still whole: 0 of the 6 HF.", "reaction_energies_eV (negative is downhill)": [{"reaction": "HF(g) → HF(surface, split or whole)", "mean_from_the_starting_surface": {"r²SCAN+rVV10": -1.18, "RPBE": -0.83, "rev-vdW-DF2": -1.07, "HSE06": -0.97}, "methods_on_its_sign": "they agree", "mean_from_4_to_6_in_the_cell": {"r²SCAN+rVV10": -1.4, "RPBE": -1.13, "rev-vdW-DF2": -1.28, "HSE06": -1.19}}], "taking_off_an_atom": {"about": "The energy to take one atom of the surface into the gas, alone or with ligands from within 5 Å. PET-MAD-S ranked up to 12 unlike atoms that have enough within that reach, mostly with only their own and the nearest others, and DFT relaxed what the easiest of those left behind. That had no further search, so each value is an upper bound on its reaction's energy in this cell. A lone atom was taken from a modified site. Bonds and moves are net changes, since a like atom can drop into the hole. Only these products were tried.", "from_this_surface": [{"leaves_as": "SiF₃(g)", "its_unpaired_electrons_in_r²SCAN+rVV10": 1, "energy_eV": {"r²SCAN+rVV10": 3.02, "RPBE": 2.33, "rev-vdW-DF2": 2.96, "HSE06": 2.76}, "methods_on_the_sign": "they agree", "bonds_cut": {"Si–Si": 1}, "its_ligands": "It had 3 of its 3 ligands already.", "atoms_tried": 4, "largest_move_of_the_rest_Å": 1.61}, {"leaves_as": "SiF₂(g)", "its_unpaired_electrons_in_r²SCAN+rVV10": 0, "energy_eV": {"r²SCAN+rVV10": 2.21, "RPBE": 1.36, "rev-vdW-DF2": 1.81, "HSE06": 1.8}, "methods_on_the_sign": "they agree", "bonds_cut": {"Si–Si": 1, "Si–F": 1}, "net_bonds_gained_by_the_rest": {"Si–F": 1}, "its_ligands": "It had 2 of its 2 ligands already.", "atoms_tried": 5, "largest_move_of_the_rest_Å": 1.85}, {"leaves_as": "SiF₄(g)", "its_unpaired_electrons_in_r²SCAN+rVV10": 0, "energy_eV": {"r²SCAN+rVV10": 2.23, "RPBE": 1.62, "rev-vdW-DF2": 2.24, "HSE06": 1.97}, "methods_on_the_sign": "they agree", "bonds_cut": {"Si–Si": 1, "Si–F": 1}, "its_ligands": "It had 3 of its 4 ligands, and took 1 from other atoms.", "atoms_tried": 2, "largest_move_of_the_rest_Å": 1.64}], "from_the_starting_surface": [{"leaves_as": "SiH(g)", "its_unpaired_electrons_in_r²SCAN+rVV10": 1, "energy_eV": {"r²SCAN+rVV10": 6.34, "RPBE": 5.36, "rev-vdW-DF2": 5.85, "HSE06": 6.21}, "methods_on_the_sign": "they agree", "bonds_cut": {"Si–Si": 3}, "net_bonds_gained_by_the_rest": {"Si–Si": 2}, "its_ligands": "It had 1 of its 1 ligand already.", "atoms_tried": 2, "largest_move_of_the_rest_Å": 1.29, "doubts": ["Some of these results are doubtful; see the notes after them."], "notes_on_the_results": {"doubts": ["It has little or no gap in r²SCAN+rVV10, and the mesh was chosen for a slab with one."]}}]}, "the_modified_layer": {"about": "All in r²SCAN+rVV10, as means over each group. For the surface's own atoms, two numbers are the values before and after the modification. Bonds are judged by distance. A back bond joins two of the starting surface's atoms, other than H and terminal groups, and counts as broken once it's 25% longer or another atom has gone into it. ICOHP (more negative for a stronger covalent bond, and not a bond energy) and the bond order ICOBI come from our DFT code's own, still provisional projection, and compare only between bonds of the same elements. Bader's charges are left out where their basins are in doubt. Löwdin's depend on the projection, and show only trends.", "added_atoms": [{"atoms": "6 F, bonded to 1 Si", "height_over_those_Å": 0.44, "Bader_charge_e": -0.87, "Löwdin_charge_e": -0.47, "F–Si": {"length_Å": 1.582, "ICOHP_eV": -8.72, "ICOBI": 0.68}}, {"atoms": "6 H, bonded to 1 Si", "height_over_those_Å": 0.55, "Bader_charge_e": -0.67, "Löwdin_charge_e": -0.06, "H–Si": {"length_Å": 1.484, "ICOHP_eV": -6.05, "ICOBI": 0.95}}], "lowest_and_highest_added_atom_over_the_starting_top_Å": [-1.94, 1.9], "mean_distance_to_the_nearest_like_added_atom_Å": {"F": 2.52, "H": 2.69}, "the_surface's_atoms": [{"atoms": "2 lifted Si, bonded to 3 F of the added atoms", "rise_Å": 1.68, "Bader_charge_e": [0.67, 2.13], "change_of_Löwdin_charge_e": 1.56, "back_bonds_an_atom": {"before": 3.0, "kept": 1.0, "broken": 2.0}, "kept_back_bonds": {"to": "Si", "length_Å": [2.344, 2.33], "ICOHP_eV": [-5.58, -6.2], "ICOBI": [0.953, 0.885]}}, {"atoms": "2 Si, bonded to 1 H of the added atoms", "rise_Å": -0.05, "Bader_charge_e": [-0.01, 0.71], "change_of_Löwdin_charge_e": 0.11, "back_bonds_an_atom": {"before": 4.0, "kept": 3.0, "broken": 1.0}, "kept_back_bonds": {"to": "Si", "length_Å": [2.353, 2.34], "ICOHP_eV": [-5.53, -5.61], "ICOBI": [0.926, 0.943]}}, {"atoms": "2 lifted Si, bonded to 2 H of the added atoms", "rise_Å": 2.16, "Bader_charge_e": [0.67, 2.13], "change_of_Löwdin_charge_e": 0.27, "back_bonds_an_atom": {"before": 3.0, "kept": 1.0, "broken": 2.0}, "kept_back_bonds": {"to": "Si", "length_Å": [2.344, 2.352], "ICOHP_eV": [-5.58, -5.49], "ICOBI": [0.953, 0.969]}}], "broken_back_bonds_in_the_cell": 6}, "levels_eV": {"about": "The edges are the highest filled and lowest empty levels on the mesh, from the vacuum over the top face. The whole slab's are often states of its untreated back, so the upper half's take only levels with a third or more of their weight above about the starting slab's middle, and can jump by 1 eV or more as a level crosses that share. They are a thin slab's, which may be surface states, and aren't the bulk's ionisation energy or electron affinity.", "edges": {"r²SCAN+rVV10": {"before": {"whole_slab": [-4.82, -3.59], "upper_half": [-4.82, -3.59]}, "after": {"whole_slab": [-5.5, -4.13], "upper_half": [-6.06, -4.13]}}, "HSE06": {"before": {"whole_slab": [-5.05, -3.4], "upper_half": [-5.05, -3.4]}, "after": {"whole_slab": [-5.77, -3.99], "upper_half": [-6.34, -3.99]}}}, "rise_of_the_vacuum_level_over_the_held_atoms'_potential": {"r²SCAN+rVV10": 0.61, "RPBE": 0.6, "rev-vdW-DF2": 0.6, "HSE06": 0.66}}, "other_structures": {"others_that_r²SCAN+rVV10_relaxed_to_within_0.01_to_0.2_eV_a_cell": 4}, "structure": {"about": "Relaxed in r²SCAN+rVV10, in Cartesian Å, and without its 48 deepest atoms.", "cell": [[11.531, 0.0, 0.0], [0.0, 10.872, 0.0], [0.0, 0.0, 30.0]], "added": ["F 1.18 4.39 13.99", "F 1.18 9.83 13.99", "H 6.27 6.89 13.60", "H 6.26 1.45 13.60", "H 8.21 8.15 12.88", "H 8.21 2.71 12.88", "F 10.71 9.31 12.53", "F 10.71 3.86 12.53", "F 0.24 6.16 12.47", "F 0.25 0.74 12.47", "H 9.76 8.91 10.15", "H 9.76 3.48 10.15"], "others": ["H 8.48 0.56 13.96", "H 8.48 5.99 13.96", "Si 7.63 6.79 13.03", "Si 7.63 1.35 13.03", "Si 0.57 4.61 12.55", "Si 0.57 10.06 12.55", "H 3.88 6.26 12.12", "H 3.88 0.83 12.12", "H 5.72 3.27 12.09", "H 5.72 8.71 12.09", "H 2.77 8.22 11.91", "H 2.77 2.78 11.91", "H 8.92 4.85 11.05", "H 8.92 10.29 11.05", "Si 2.17 3.84 11.05", "Si 2.17 9.28 11.05", "Si 7.64 5.60 11.00", "Si 7.64 0.16 11.00", "Si 3.88 5.44 10.88", "Si 3.88 0.01 10.88", "Si 5.82 4.14 10.87", "Si 5.82 9.57 10.87", "H 11.51 5.83 10.06", "H 11.50 0.40 10.06", "Si 7.67 1.38 9.00", "Si 7.67 6.82 9.00", "Si 1.88 2.72 8.99", "Si 1.88 8.15 8.99", "Si 3.83 6.82 8.98", "Si 3.83 1.39 8.98", "Si 5.76 2.75 8.97", "Si 5.76 8.18 8.97", "Si 9.63 8.10 8.92", "Si 9.63 2.67 8.92", "Si 11.53 1.32 8.89", "Si 11.53 6.75 8.89"]}, "run_times": ["r²SCAN+rVV10 relaxation of the starting surface in our DFT code, with other functionals' single points (84 atoms): 344 s on 16 vCPUs (AMD EPYC).", "r²SCAN+rVV10 relaxations of a gas in our DFT code, with other functionals' single points, 5 runs (2 to 5 atoms): 69 to 1,851 s each on 8 vCPUs (AMD EPYC).", "relaxations with the treatment undone, on the learned potential PET-MAD-S (1.6): 30 s on 16 vCPUs (AMD EPYC).", "r²SCAN+rVV10 relaxations of the surfaces that products leave behind, in our DFT code, with other functionals' single points, 2 runs (82 to 91 atoms): 886 to 4,879 s each on 16 vCPUs (AMD EPYC, Intel Xeon).", "HSE06 single points in our DFT code, from r²SCAN+rVV10's states, 2 runs (84 to 96 atoms): 1,144 to 3,266 s each on 32 vCPUs (AMD EPYC 9755, Intel Xeon).", "a look for atoms to remove, on the learned potential PET-MAD-S (1.6), 2 runs: 26 to 56 s each on 16 vCPUs (Intel Xeon).", "basin hopping on the learned potentials PET-MAD-XS and PET-MAD-S (1.6), 2 runs (96 atoms): 1,758 to 1,786 s each on 16 vCPUs (Intel Xeon).", "random changes to structures, with no calculation: 5 s on 4 vCPUs (AMD EPYC).", "relaxations with a learned potential, and not DFT, 4 runs (96 atoms): 1 to 25 s each on one shared H100.", "r²SCAN+rVV10 relaxations of a coverage's candidates in our DFT code, with other functionals' single points (96 atoms): 1,421 s on 16 vCPUs (AMD EPYC)."]}